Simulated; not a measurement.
{"fragment": "SiH2CH3", "formula": "SiCH5", "covered_by": "Co*, 6 in the cell, or 5.4 a nm²", "face": "CoSi₂(111)", "about": "Part of a network of reactions for the thermal atomic layer deposition of CoSi2 on itself. The slab was cut from the crystal at rev-vdW-DF2's lattice (a = 5.349 Å), and is 10.7 Å thick, with its lowest 50% of atoms held and Si outermost. In rev-vdW-DF2 it had the lowest surface energy of 18 endings of 9 low-index faces that aren't polar, each in its smallest cell, at chemical potentials midway between those of the film's equilibria with its two neighbouring solids. In rev-vdW-DF2's tests of this slab with Cl, CO and an adatom, a finer k-mesh than the energies' moved an energy of adsorption by up to 0.02 eV (1.6%), a wider cell (where the site was the same) by 0.01 eV (1.2%), and more held layers by 0.09 eV (7.5%), where the percentages are of those energies' mean size.", "method": "Plane-wave PAW DFT in our DFT code. rev-vdW-DF2 made the structures and vibrations, from starts that learned potentials proposed, and r²SCAN+rVV10, optB88-vdW and RPBE are single points on those structures. optB88-vdW is close kin to rev-vdW-DF2, so their agreement shows little. RPBE has no dispersion, so it binds large fragments too weakly, to the slab and to each other. A star marks what is adsorbed. Energies are electronic, with no zero-point energy unless they say so. PET-MAD ran with D3 dispersion. The slab is Co36Si72, with its lowest 54 atoms held, in a cell of 1.12 nm² by 27.5 Å, with a dipole correction. Its k-mesh is 2×2 shifted for structures and 3×3 shifted for energies, which are extrapolated from a Gaussian smearing of 0.2 eV. Each energy had a search for lower electronic states. rev-vdW-DF2's also tested for a magnet, and the other methods have spin only where it found one. But r²SCAN+rVV10, which favours magnets, was tried with spin on this layer in any case. In a bond or a structure the slab's atoms are marked (s) and the layer's (l), and z is from the slab's highest atom under the layer alone. Atoms count as bonded within 1.22 times the sum of their covalent radii plus 0.1 Å, and hollows of different stacking aren't told apart. Wavenumbers are with the slab held still, so by the reduced mass the stretch of a bond to one of its atoms is too low, by up to about half where that atom is much the lighter. The layer is held still too, so the stretch of a heavy atom's bond to one of its light atoms can be several times too low. The layer serves as the surface. Its atoms stay near their places in the lowest arrangement found in which all touch the slab, and none of the slab's moves by over about 1.8 Å. Each energy is taken against that layer alone. Whatever the equation names is added to the whole layer. Whether such a layer would form, or last at a process's temperature, isn't tested here.", "the_layer_alone_in_rev-vdW-DF2": {"copies_by_their_bonds": {"Co to 3 Co and 4 Si": 6}}, "known_errors": ["Against 9 binding energies of H, O and small molecules on Ru, Rh and Ir, derived from measurements, the mean absolute error was 0.33 eV (29% of the mean size) in rev-vdW-DF2, 0.49 (43%) in r²SCAN+rVV10, 0.33 (29%) in optB88-vdW and 0.29 (25%) in RPBE. In rev-vdW-DF2, all of them were too strong. RPBE's error is mostly that of NH₃ and two alkanes, which it binds too weakly or not at all. In rev-vdW-DF2, 7 differences between them of over 0.2 eV (0.61 on average) were 25% off, and 100% had the right sign. So rev-vdW-DF2 missed our pass mark (0.2 eV and 25%, with differences under 50% off and 85% right in sign). Trends between faces are barely tested. No measured case had a halogen, a precursor or a large ligand, or was on Mo or a compound.", "That check is of clean faces. Among spectators only two values were checked, water's binding among O on Ru and CO's barrier to burning among O on Rh (with 0.44 of a layer, against the measured 0.5), and the mean absolute error was 0.18 eV (20% of the mean size) in rev-vdW-DF2, 0.33 (37%) in r²SCAN+rVV10, 0.18 (21%) in optB88-vdW and 0.27 (30%) in RPBE. These are too few for a pass.", "A lower arrangement may exist. A fragment that is no step's reactant has seldom had such a start.", "Of 161 random states and tops on covered faces, a search twice as long from another seed found one lower by over 0.1 eV for 29 (18%), by 1.12 eV at most, and only a higher one for 25. It found one for 1 of the 2 that had none.", "In 14 random cases with no spin in the narrower cells, VASP's r²SCAN+rVV10 gave the saddles' heights over their two ends within 0.008 eV of this program's on average (1.0% of their mean size), and 0.04 eV at worst."], "search": "The learned potential PET-MAD relaxed 40 starts, and then 16 changes to the lowest. Another learned potential relaxed the lowest again, with more starts. DFT relaxed 5 of the proposed structures.", "reaction": "CH4(g) + SiH4(g) → SiH2CH3* + 1.5 H2(g)", "its_energy_eV": {"covered": {"rev-vdW-DF2": -2.07, "r²SCAN+rVV10": -2.17, "optB88-vdW": -1.79, "RPBE": -1.15, "range": "1.02 eV, 57% of their mean size (0.38 eV without RPBE)", "signs": "agree"}, "clean": {"rev-vdW-DF2": -0.63, "r²SCAN+rVV10": -0.75, "optB88-vdW": -0.58, "RPBE": 0.01}}, "rise_from_the_clean_face_eV": {"rev-vdW-DF2": -1.43, "r²SCAN+rVV10": -1.42, "optB88-vdW": -1.21, "RPBE": -1.16, "range": "0.27 eV, 21% of their mean size (0.22 eV without RPBE)", "signs": "agree"}, "in_rev-vdW-DF2": {"bonded": "C to 1 Co; H to 1 Co (×3); Si to 4 Co and 3 Si", "bonded_on_the_clean_face": "Si to 1 Co and 1 Si", "bonds_to_the_slab_Å": {"C1–Co(l)": [2.3], "H2–Co(l)": [1.82], "Si5–Co(l)": [2.29, 2.29, 2.38], "Si5–Co(s)": [2.41], "Si5–Si(s)": [2.77, 2.79, 2.79], "H6–Co(l)": [1.62], "H7–Co(l)": [1.62]}, "own_bonds_Å": {"C1–H2": 1.15, "C1–H3": 1.1, "C1–H4": 1.1, "C1–Si5": 1.91, "Si5–H6": 1.69, "Si5–H7": 1.69}, "bader_charge_e": 0.11, "bader_charges_e": {"C1": -0.73, "H2": -0.0, "H3": 0.05, "H4": 0.05, "Si5": 1.75, "H6": -0.5, "H7": -0.5}, "work_function_eV": {"the_layer_alone": 4.79, "with_it": 4.46}, "wavenumbers_cm-1": "140 183 246 250 279 279 508 523 639 745 782 1073 1089 1282 1307 1438 1507 1532 2459 2974 3043", "structure_Å": "C1 0.00 0.00 2.56; H2 -0.93 0.54 2.16; H3 -0.42 -0.81 3.18; H4 0.49 0.76 3.18; Si5 1.26 -0.73 1.32; H6 1.40 -2.31 1.91; H7 2.70 -0.06 1.91; Co(l) -0.62 0.36 0.37; Co(s) 1.22 -0.71 -1.09; Si(s) -0.73 -1.84 -0.29; Si(s) 1.22 1.55 -0.29; Si(s) 3.18 -1.84 -0.34; Co(l) 1.22 -2.82 0.38; Co(l) 3.05 0.35 0.38"}, "doubts": ["Some of these results are doubtful; see the notes after them."], "notes_on_the_results": {"doubts": ["SiH2CH3* has a moment in r²SCAN+rVV10 that differs from rev-vdW-DF2's by over 2 μB, so that energy may include the slab's own magnetism.", "The layer alone has a moment in r²SCAN+rVV10 that differs from rev-vdW-DF2's by over 2 μB, so that energy may include the slab's own magnetism."]}, "run_times": ["a search for a fragment's layers with the learned potential PET-MAD (134 atoms): 1,951 s on 16 vCPUs (AMD EPYC).", "anneals by molecular dynamics, and relaxations with a learned potential, and not DFT (114 atoms): 98 s on one shared H100.", "relaxations with a learned potential, and not DFT, 2 runs (114 to 121 atoms): 1 to 23 s each on one shared H100.", "rev-vdW-DF2 relaxation of a slab in our DFT code, 9 runs (114 to 121 atoms): 121 to 488 s each on 16 vCPUs (AMD EPYC, Intel Xeon).", "rev-vdW-DF2 single point on a slab in our DFT code, with a search for lower electronic states, 3 runs (114 to 121 atoms): 68 to 580 s each on 16 vCPUs (AMD EPYC, Intel Xeon).", "a search for a fragment's poses with the learned potential PET-MAD (121 atoms): 462 s on 16 vCPUs (Intel Xeon).", "r²SCAN+rVV10 single point on a slab in our DFT code, with a search for lower electronic states, 2 runs (114 to 121 atoms): 173 to 183 s each on 16 vCPUs (AMD EPYC).", "optB88-vdW single point on a slab in our DFT code, with a search for lower electronic states, 2 runs (114 to 121 atoms): 67 to 71 s each on 16 vCPUs (AMD EPYC).", "RPBE single point on a slab in our DFT code, with a search for lower electronic states, 2 runs (114 to 121 atoms): 55 to 59 s each on 16 vCPUs (AMD EPYC, Intel Xeon).", "r²SCAN+rVV10 single point on a slab in our DFT code, with a search for lower electronic states, 2 runs (114 to 121 atoms): 503 to 729 s each on 32 vCPUs (AMD EPYC, Intel Xeon).", "rev-vdW-DF2 force constants of an adsorbate by finite differences in our DFT code, 2 runs (121 atoms): 287 to 864 s each on 16 vCPUs (AMD EPYC, Intel Xeon)."]}